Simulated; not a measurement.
{"formula": "BaCa2LaRh", "space_group": "P4/mmm", "property": "optical response and colour of a metal", "method": {"name": "r²SCAN", "program": "dft", "known_error": "In our tests on 21 metals, its reflectance near 633 nm missed the measured one by 4 percentage points in the median, but by 19 to 28 in copper, TiN and AuAl₂, and in an earlier test by 38 in VN."}, "notes": ["The spectrum is that of independent particles, without local fields or spin–orbit coupling. The free electrons' damping isn't calculated, but taken as 0.1 eV. The transitions between bands are smeared by 0.1 eV, and their lifetimes, which would smooth peaks and dips, are left out.", "A reflectance is a flat surface's at normal incidence, and the colour is that of its mirror reflection in daylight. They and ε are means over polarisations. The film is free-standing and has that mean ε, and the sunlight is AM1.5G. The sphere is far smaller than the wavelength, and a value for a range is a mean over photon energy.", "These are the figures of the magnetic order that is given, and can change much with that order. The plasma energy and colour can be far off if the moments are false. r²SCAN misplaces the f levels of La, so the transitions from or to them are unreliable.", "The lowest plasmon is taken as the first energy at which ε₁ rises through zero with an ε₂ under 2, or under 5 if that zero is sharp. The strongest peak of energy loss can lie far higher. Over 8 eV ε₁ often grazes zero, so the plasmon can be many eV wide, and another zero could have counted. Its energy hasn't been tested against measurement."], "caution": "The crystal's structure or ground state is in some doubt; see the notes after the results.", "values": {"unscreened_plasma_energy_of_free_electrons_eV": 2.54, "least_unscreened_plasma_energy_over_polarisations_eV": 2.47, "polarisation_of_plasmon_and_onset": "none, as they are those of the mean ε", "lowest_plasmon_eV": 9.28, "interband_onset_eV": null, "reflectance_percent": {"450 nm": 49, "550 nm": 47, "633 nm": 50, "650 nm": 50}, "permittivity_at_633_nm": {"ε1": -1.5, "ε2": 13}, "interband_ε2": {"0.5 eV": 39, "0.75 eV": 31, "1 eV": 27, "1.25 eV": 17, "1.5 eV": 17, "2 eV": 13, "3 eV": 8.6, "5 eV": 3.1}, "plasmonic_quality_−ε1/ε2_at_633_nm": 0.12, "colour_CIELAB": {"L*": 75, "a*": 2, "b*": -1, "C*": 2}, "sunlight_absorbed_by_an_opaque_piece_percent": 47, "daylight_through_a_10_nm_film_percent": 37, "width_of_hyperbolic_range_eV": 0.0, "absorption_of_a_small_sphere_in_water_um2_per_um3": {"400 to 700 nm": 29, "700 to 1350 nm": 8.1}, "mean_interband_ε2_from_800_to_2500_nm": 25}, "structure": {"cell": {"a": 5.904, "c": 5.445}, "sites": [["Ba", "1a", 0, 0, 0], ["Ca", "2e", 0, 0.5, 0.5], ["La", "1c", 0.5, 0.5, 0], ["Rh", "1d", 0.5, 0.5, 0.5]], "relaxed_in": "r²SCAN", "starting_structure": "a calculated one from the Alexandria database"}, "ground_state": {"method": "r²SCAN", "program": "dft", "energy_above_hull_meV_per_atom": 31, "magnetic_order": "ferromagnetic", "kind_of_order_is_decided_in_this_method": false}, "notes_on_the_results": {"notes": ["The free electrons' plasma energy is 2.54 eV (2.5 across c and 2.7 along c). With the transitions between bands, the lowest plasmon lies at 9.28 eV, where the mean ε₁ rises through zero and ε₂, with the free electrons' part, is 0.49. By axis, the lowest plasmons are: 4.63 eV across c and none under 8 eV (a zero at 0.54 eV is too damped) along c.", "Up to 8 eV, the mean ε₂ of the transitions between bands has a local peak of 3.3 at 5.1 eV. It is already over 1 at 0.3 eV, the lowest energy that is looked at, so no onset is given. A clear window, in which it stays under 1 just above the plasmon, is looked for only where the plasmon lies under 5 eV.", "At 633 nm, by axis, ε is −2.6 + 10i across c and 0.67 + 19i along c. Depending on the polarisation, it reflects 48% across c and 52% along c, a contrast of 3 points by the unrounded values.", "Between 0.5 and 5 eV, a small sphere of it in water absorbs with its most prominent peak at 4.27 eV, where its cross-section for each volume is 114 μm² per μm³ and ε is −1.8 + 2.5i for the polarisation that absorbs most. The sphere's plasmon needs ε₁ near −3.5 and a small ε₂.", "From 5.31 eV to 6.11 eV, ε₁ is negative for one polarisation and positive for another, and that is the widest of several such stretches. But to count as hyperbolic it has to be larger in size than ε₂ in both, and no such range is 0.05 eV wide. Within that stretch it comes nearest at 5.88 eV, where ε is 0.49 + 2.7i across c and −1.6 + 2.0i along c.", "The remaining notes are on the crystal's structure and ground state.", "The magnetic order is undecided, since the lowest states are too close to rank with confidence. DFT often gives a metal weak moments that the real one lacks, so this one's may not be real."]}, "run_times": {"this_property": ["r²SCAN single point with independent-particle optics (5 atoms, 432 k-points, 113 bands, k·p interpolation between the k-points, spin-polarised): 2.2 min on 4 vCPUs (AMD EPYC)."]}}